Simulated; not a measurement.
{"material": "amorphous Sb₂₈Ge₂₁Si₆Te₄₅", "nominal_atomic_percent": {"Ge": 21.0, "Sb": 28.0, "Si": 6.0, "Te": 45.0}, "how_its_cells_were_made": "A learned potential (a NEP) cooled 6 melts of about 100 atoms (starting temperature 1200 K) at 0.7 K/ps, under 0.3 GPa, and another, PET-MAD, annealed them. VASP, in r²SCAN+rVV10 without spin, then relaxed each glass's atoms and volume at 0 K. The melts were cooled under a load, which was chosen to bring six trial glasses near their measured densities. So fast a quench leaves more disorder than a real glass has, and the composition may really crystallise or unmix.", "cell": "Number 6 of 6. One cell's values scatter about the glass's.", "atoms_in_the_cell": {"Ge": 21, "Sb": 28, "Si": 6, "Te": 45}, "structure": {"method": "A learned potential's quench, last relaxed in r²SCAN+rVV10 by our DFT code.", "cubic_cell_side_angstrom": 14.729, "positions_angstrom": {"Ge": [[5.78, 13.81, 1.06], [7.29, 2.81, 14.2], [11.71, 11.49, 4.19], [0.63, 8.97, 5.32], [6.19, 12.31, 9.19], [3.57, 1.31, 3.48], [1.06, 13.13, 12.52], [8.44, 12.05, 6.71], [1.7, 2.3, 2.16], [3.09, 4.15, 5.62], [14.73, 0.82, 1.2], [0.98, 0.45, 9.45], [12.31, 0.25, 6.23], [10.44, 6.69, 13.24], [12.41, 3.6, 8.63], [11.92, 11.56, 13.1], [9.11, 3.64, 10.78], [2.99, 7.32, 10.78], [5.98, 0.48, 5.89], [12.7, 7.52, 12.1], [14.05, 10.76, 14.19]], "Sb": [[6.52, 9.48, 0.44], [4.56, 5.22, 11.53], [12.5, 6.37, 3.67], [7.01, 4.25, 6.04], [7.83, 6.38, 4.24], [1.69, 4.77, 7.97], [12.7, 12.38, 8.84], [13.57, 2.08, 13.91], [9.98, 9.62, 9.58], [4.91, 11.8, 14.2], [3.38, 11.91, 9.61], [10.34, 7.43, 5.33], [7.88, 9.56, 11.67], [1.33, 4.89, 1.76], [14.2, 8.44, 7.7], [9.8, 2.27, 0.18], [9.54, 1.27, 7.43], [12.52, 10.23, 10.88], [0.78, 2.86, 11.83], [6.01, 8.2, 5.58], [1.69, 13.67, 0.36], [9.25, 4.37, 2.2], [2.37, 4.69, 13.44], [9.83, 4.08, 6.69], [7.01, 5.31, 0.57], [8.33, 9.37, 6.8], [0.21, 11.65, 1.78], [0.84, 10.49, 11.97]], "Si": [[5.51, 2.44, 2.67], [3.19, 9.5, 3.38], [8.86, 12.65, 14.04], [5.6, 1.47, 0.54], [13.12, 0.07, 2.87], [9.08, 5.26, 8.88]], "Te": [[3.32, 14.01, 11.44], [7.99, 6.76, 12.2], [7.0, 2.37, 11.66], [4.14, 13.54, 3.12], [9.58, 9.71, 3.79], [1.0, 7.26, 12.5], [9.83, 13.42, 5.05], [6.3, 9.59, 9.1], [3.84, 9.77, 11.69], [2.79, 7.43, 8.18], [11.78, 1.86, 4.03], [4.88, 4.85, 2.43], [13.47, 4.45, 0.71], [4.63, 7.74, 14.13], [2.45, 7.28, 4.42], [13.77, 14.39, 11.23], [5.7, 9.97, 3.33], [10.95, 6.83, 9.49], [13.79, 4.79, 10.66], [13.24, 8.36, 14.65], [6.74, 6.02, 8.5], [5.81, 12.47, 6.52], [3.34, 1.85, 14.22], [13.55, 8.99, 3.4], [10.32, 6.89, 1.18], [11.85, 12.98, 1.7], [14.25, 1.93, 7.62], [0.77, 12.62, 8.16], [10.8, 1.72, 9.94], [3.27, 1.37, 6.08], [12.07, 10.21, 6.95], [13.68, 6.01, 6.41], [6.91, 12.91, 12.47], [3.69, 3.45, 9.52], [9.88, 10.3, 14.22], [10.7, 13.9, 12.83], [9.1, 12.68, 9.21], [8.31, 13.4, 1.66], [0.66, 3.61, 4.38], [2.24, 11.05, 5.13], [7.72, 2.07, 3.79], [14.31, 13.74, 4.84], [6.84, 1.42, 8.28], [2.39, 9.89, 1.04], [10.77, 4.03, 12.85]]}}, "density": {"method": "The volume that VASP's r²SCAN+rVV10 gave after the learned potential's quench.", "known_error": "It was about 4% under the measured density in 32 chalcogenide glasses and films.", "g_per_cm3": 5.64}, "thermal_conductivity": {"method": "Calculated by the harmonic theory of Allen and Feldman, in r²SCAN+rVV10 without spin, by our plane-wave PAW DFT code. That relaxed the cell's atoms again at its volume, to 0.003 eV/Å, and found its force constants by perturbation theory, at 300 eV and Γ. They were interpolated to 4×4×4 wavevectors. The long-ranged forces of the Born charges are left out in this cell, where the filled and empty levels at that k-point, which may be a defect's, lie within 0.5 eV, and the levels there are smeared by 0.05 eV. A mode's diffusivity sums its couplings to the others by the heat flux, and we gave that sum's delta function a Gaussian's standard deviation of 0.31 meV, which is four spacings of the lower half of the modes. The modes have Bose–Einstein statistics, and the structure is frozen at every temperature. Anharmonicity, the long free paths of sound waves, any electrons' heat and a film's interfaces are left out.", "known_error": "It usually reads low, and it failed its check on changes. For about 35 chalcogenide glasses and films at room temperature, it gave a median of about 0.75 of the measured value, and 0.6 to 1.15 for eight in ten. Most bulk selenides read about 0.7, as did Ge₂Sb₂Te₅, the best-measured film, while one laboratory's films and two Te-rich glasses mostly read high. It followed the changes among bulk Ge–Ga–Se glasses, but among like tellurides it did worse than assuming none. Other temperatures are unchecked, and many such glasses soften or crystallise below 600 K.", "at_300_k_w_per_m_k": 0.153, "along_x_y_and_z_at_300_k_w_per_m_k": [0.154, 0.141, 0.164], "by_temperature_w_per_m_k": {"100 K": 0.144, "150 K": 0.149, "200 K": 0.152, "250 K": 0.153, "300 K": 0.153, "400 K": 0.154, "500 K": 0.154, "600 K": 0.154}}, "run_times": ["r²SCAN+rVV10 relaxation, perturbation theory and Allen–Feldman sums in our DFT code (100 atoms): 1,108 s on 16 vCPUs (AMD EPYC)."]}